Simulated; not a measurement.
{"formula": "Ba5In2Sb", "space_group": "I4/mcm", "property": "magnetic ground state among collinear orders", "method": {"name": "r²SCAN", "program": "dft", "known_error": "On metals with no moment on V to Ni or in an f shell in our tests, it told rightly whether a magnet has a net moment or is an antiferromagnet in 4 of 7, gave moments to 7 of 18 that have no magnetic order, and made weak magnets' moments several times too large. Its competing phases and elements may have used any of our builds. Put on one zero, their energies agreed within 0.13 meV per atom in nine of ten, but about one magnetic run in fifty ended in another state."}, "notes": ["The moments are spins alone, and a site's is that within a sphere whose radius is about 0.4 of its atom's shortest bond.", "A label such as Ba1 counts that element's sites, in the structure's order.", "The values with spin–orbit coupling rest on a further run, with no atom moved and the spins started along c. All the others leave it out.", "The polarisation is averaged over about 0.1 eV."], "caution": "Some of these results are doubtful; see the notes after them.", "structure": {"cell": {"a": 9.25, "c": 16.324}, "sites": [["Ba", "4c", 0, 0, 0], ["Ba", "16l", 0.1775, 0.6775, 0.1467], ["In", "8h", 0.3889, 0.8889, 0], ["Sb", "4a", 0, 0, 0.25]], "relaxed_in": "r²SCAN", "starting_structure": "a calculated one from the Alexandria database"}, "values": {"magnetic_order": "ferromagnetic", "kind_of_order_is_decided_in_this_method": false, "net_moment_μB_per_formula_unit": 2.17, "magnetisation_T": 0.072, "site_moments_μB": {"Ba1": 0.05, "Ba2": 0.11, "In": 0.08}, "spin_polarisation_at_fermi_level_percent": 14, "with_spin_orbit": {"net_spin_moment_μB_per_formula_unit": 2.32}, "without_it_on_the_same_k_points": {"net_spin_moment_μB_per_formula_unit": 2.34}, "list_of_orders": [{"order": "parallel spins", "energy_meV_per_magnetic_atom": 0}, {"order": "parallel spins with another filling of the orbitals", "energy_meV_per_magnetic_atom": 5.8}, {"order": "no moments", "energy_meV_per_magnetic_atom": 21}]}, "ground_state": {"method": "r²SCAN", "program": "dft", "energy_above_hull_meV_per_atom": 16}, "notes_on_the_results": {"notes": ["By their coarse meshes of k-points, the list's energies can be several meV off.", "The magnetic order is undecided, since the lowest states are too close to rank with confidence. One of them has a net moment of 0.7 μB per formula unit, and the values are for another. DFT often gives a metal weak moments that the real one lacks, so this one's may not be real.", "This is the lowest state found from seven collinear starts. The list's distances and energies, per magnetic atom, are from rougher runs with fewer k-points, on the structure relaxed from parallel spins. With the two compared states relaxed and with the full k-points, the best other state lies 15.5 meV per magnetic atom higher. Most of the moment lies outside the spheres of the atoms that count as magnetic, so these energies aren't couplings between those atoms' spins. The atoms that count as magnetic here are 4/5 of the Ba and all of the In."]}}